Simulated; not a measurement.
{"formula": "YPt2Zn9", "space_group": "I4_1/amd", "property": "relaxed structure and formation energy", "method": {"name": "r²SCAN", "program": "dft", "known_error": "On alloys and other crystals with few anions or none in our tests, it missed measured formation enthalpies by 0.05 eV per atom and volumes by 1.5% on average. Its competing phases and elements may have used any of our builds. Put on one zero, their energies agreed within 0.13 meV per atom in nine of ten, but about one magnetic run in fifty ended in another state."}, "notes": ["A learned potential took the relaxation's first steps, and DFT finished it. No distortion of lower symmetry was looked for, except any that an order of spins or orbitals brings, so the crystal may be unstable against one.", "The values with spin–orbit coupling rest on a further run, with no atom moved. All the others leave it out.", "The hull is built from a list of measured and predicted phases of these elements, in the same method. Most of those were relaxed by a learned potential and then loosely by DFT, which in a few left the potential's cell as it was.", "In our tests the cohesive energies of 22 transition metals missed by 0.4 eV per atom on average, and a compound carries its elements' errors in proportion.", "The states at the Fermi level are averaged over about 0.1 eV.", "A label such as Zn1 counts that element's sites, in the structure's order.", "The formation energy is relative to hcp Y (ferromagnetic in r²SCAN, unlike the real metal; the moments lower that metal by about 40 meV per Y atom), fcc Pt and hcp Zn.", "Our list of phases has no other structure of this formula, so none was compared."], "structure": {"origin_choice": 2, "cell": {"a": 10.449, "c": 6.845}, "sites": [["Y", "4a", 0, 0.75, 0.125], ["Pt", "8d", 0, 0, 0.5], ["Zn", "4b", 0, 0.25, 0.375], ["Zn", "32i", 0.121, 0.0428, 0.1755]], "relaxed_in": "r²SCAN", "before_relaxation": {"source": "a calculated one from the Alexandria database", "space_group": "I4_1/amd", "origin_choice": 2, "cell": {"a": 10.582, "c": 6.926}, "sites": [["Y", "4a", 0, 0.75, 0.125], ["Pt", "8d", 0, 0, 0.5], ["Zn", "4b", 0, 0.25, 0.375], ["Zn", "32i", 0.1209, 0.0435, 0.1755]]}}, "values": {"formation_energy_eV_per_atom": -0.445, "energy_above_hull_meV_per_atom": 22, "cohesive_energy_eV_per_atom": 2.84, "band_gap_eV": 0.0, "states_at_fermi_level_per_eV_per_atom": 0.43, "unenhanced_sommerfeld_coefficient_mJ_per_K2_per_mol_of_atoms": 1.01, "density_g_per_cm3": 9.49, "volume_Å3_per_atom": 15.57, "magnetic_order": "none", "formation_energy_with_spin_orbit_eV_per_atom": -0.437, "band_gap_with_spin_orbit_eV": 0.0, "states_at_fermi_level_with_spin_orbit_per_eV_per_atom": 0.42, "dimensions_of_bonding": 3, "is_polar": false, "nearest_neighbours_Å": {"Zn–Zn": 2.53, "Pt–Zn": 2.59, "Y–Zn": 3.24}, "neighbours": {"Y": "18 Zn (8 at 3.24, 8 at 3.33 and 2 at 3.42 Å) and 4 Pt at 3.66 Å", "Pt": "10 Zn (4 at 2.59, 4 at 2.60 and 2 at 2.75 Å) and 2 Y at 3.66 Å", "Zn1": "4 Pt at 2.75 Å, 8 Zn at 2.85 Å and 2 Y at 3.42 Å", "Zn2": "8 Zn at 2.53 to 3.01 Å, 2 Pt at 2.59 and 2.60 Å and 2 Y at 3.24 and 3.33 Å"}, "lowest_mixture_of_other_formulas": [{"formula": "Y2Zn17", "space_group": "R-3m", "share_of_atoms": 0.377, "formation_energy_eV_per_atom": -0.283, "structure_is_from": "the Materials Project"}, {"formula": "PtZn3", "space_group": "I4/mmm", "share_of_atoms": 0.318, "formation_energy_eV_per_atom": -0.441, "structure_is_from": "the Materials Project"}, {"formula": "YPt2Zn4", "space_group": "P4_2/mnm", "share_of_atoms": 0.306, "formation_energy_eV_per_atom": -0.72, "structure_is_from": "Alexandria"}], "energy_above_that_mixture_meV_per_atom": 22}, "notes_on_the_results": {"notes": ["No lower state came from starting with parallel spins."]}, "run_times": {"relaxation_and_ground_state": ["The learned potential PET-MAD, first guess at the structure, which DFT may not use (24 atoms): 15 s on 4 vCPUs (AMD EPYC).", "r²SCAN single point, 2 runs (24 atoms): 32 s (96 k-points, light settings) and 46 s (32 k-points, spin-polarised) on 4 vCPUs (Intel Xeon).", "r²SCAN single point, 3 runs (24 atoms): from 17 s (96 k-points, spin-polarised, light settings) to 33 s (256 k-points) on 16 vCPUs (Intel Xeon), summing to 71 s.", "r²SCAN relaxation (24 atoms, 108 k-points, 4 steps): 19 s on 16 vCPUs (Intel Xeon).", "r²SCAN single point with band energies (24 atoms, 160 k-points, bands at 81 k-points): 34 s on 16 vCPUs (Intel Xeon).", "r²SCAN single point with density of states (24 atoms, 45 k-points, 360-point k-mesh for the density of states): 22 s on 16 vCPUs (Intel Xeon).", "r²SCAN+SOC single point with density of states (24 atoms, 45 k-points, 360-point k-mesh for the density of states): 56 s on 16 vCPUs (Intel Xeon).", "Together these used 60 vCPU-minutes."]}}